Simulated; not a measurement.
{"step": "Ti(N(CH3)2)2(NH)Cl2* → Ti(N(CH3)2)2(HCl)NCl*", "face": "TiN(100)", "about": "Part of a network of reactions for the thermal atomic layer deposition of TiN on itself. The slab was cut from the crystal at rev-vdW-DF2's lattice (a = 4.230 Å), and is 6.4 Å thick, with its lowest 50% of atoms held and N and Ti outermost. In rev-vdW-DF2 it had the lowest surface energy of 6 endings with the film's own formula, of 6 low-index faces that aren't polar, each in its smallest cell. In rev-vdW-DF2's tests of this slab with Cl, CO and an adatom, a finer k-mesh than the energies' moved an energy of adsorption by up to 0.03 eV (1.4%), a wider cell (where the site was the same) by 0.010 eV (0.5%), and more held layers by 0.12 eV (6.2%), where the percentages are of those energies' mean size. Its low work function can bring the program's warning of density in the vacuum, but 7.5 Å more vacuum moved the energies of NH₃, NH₂ and Br by under 0.001 eV (0.1% of their binding). Vibrations are taken on a rigid slab, so by the reduced mass the stretch of a bond to one of its N, other than H's, can be a quarter or more too low.", "method": "Plane-wave PAW DFT in our DFT code. rev-vdW-DF2 made the structures and vibrations, from starts that learned potentials proposed, and r²SCAN+rVV10, optB88-vdW and RPBE are single points on those structures. optB88-vdW is close kin to rev-vdW-DF2, so their agreement shows little, and RPBE has no dispersion, so it binds large fragments too weakly. A star marks what is adsorbed. Each fragment is alone in its cell on a clean face, where a film that grows is crowded and rough. Energies are electronic, with no zero-point energy unless they say so. The slab is Ti60N60, with its lowest 60 atoms held, in a cell of 1.34 nm² by 25 Å, with a dipole correction. Its k-mesh is 2×2 shifted for structures and 2×2 shifted for energies, which are extrapolated from a Gaussian smearing of 0.2 eV. Each energy had a search for lower electronic states. rev-vdW-DF2's also tested for a magnet, and the other methods have spin only where it found one. Wavenumbers are with the slab held still, so by the reduced mass the stretch of a bond to one of its atoms is too low, by up to about half where that atom is much the lighter. Reactants and products are each at their lowest found, and apart, from runs that aren't among those timed here. Atoms count as bonded within 1.22 times the sum of their covalent radii plus 0.1 Å, and hollows of different stacking aren't told apart.", "search": "The learned potential PET-MAD began 18 scans and 40 guesses with the bonds half made, and refined the lowest, which it also tried at 24 other places. Another learned potential climbed from 32 copies of the lowest tops. DFT tried 1 of the lowest paths, and a lower one may exist. Moves between sites and conformers are taken to be faster than the step. One calculator jumped between all these structures, which is the likely cause of any warning on its trajectory's energy.", "known_errors": ["Against 15 barriers of small molecules on Ru, Rh, Ir and NiAl, derived from measurements (three are those of functionals that match molecular beams, one of them RPBE), the mean absolute error was 0.41 eV (46% of the mean size) in rev-vdW-DF2, 0.50 (55%) in r²SCAN+rVV10, 0.35 (39%) in optB88-vdW and 0.16 (18%) in RPBE. On average rev-vdW-DF2 put the 7 from the gas 0.56 eV (77%) too low, the 5 splittings on the surface 0.29 eV (31%) too low and the 3 recombinations 0.28 eV (22%) too high. In rev-vdW-DF2, 29 differences between them of over 0.2 eV (0.87 on average) were 58% off, and 86% had the right sign. So rev-vdW-DF2 missed our pass mark (0.2 eV and 25%, with differences under 50% off and 85% right in sign). RPBE met it. Trends between faces are barely tested. No measured case had a halogen, a precursor or a large ligand, or was on Mo or a silicide.", "In all 26 whole reactions that were checked against tabulated enthalpies (of metal halides, carbonyls and RuO₄), all four methods put the way from the gaseous precursor to the film too far uphill, by a mean 1.6 to 1.9 eV a molecule (47% to 57% of the mean size). Their spread doesn't show this error, and how it's shared among the steps is unknown.", "A random 162 steps were searched again on PET-MAD alone, about three times as hard and from another seed. In rev-vdW-DF2 its top was over 0.1 eV lower (about 14% of a typical barrier) in 24, and that much higher in 11. Only 10 of the lower ones were converged saddles that lead to the products, and those were at most 0.5 eV lower.", "As a test of the program alone, VASP made r²SCAN+rVV10 single points on the same structures for 1099 steps of smaller fragments without spin. Its barriers differed from our DFT code's by a mean 0.004 eV (0.6% of their mean size), and by at most 0.03."], "outcome": "The top is a saddle that was converged on DFT's forces, with a negative curvature along its mode. DFT relaxations from its two sides gave the structures before and after it. Those could stop at 0.05 eV/Å, so either may be a shelf and no true minimum.", "top_above_the_reactants_eV": {"rev-vdW-DF2": 1.84, "r²SCAN+rVV10": 1.99, "optB88-vdW": 1.86, "RPBE": 1.72, "range": "0.27 eV, 15% of their mean size (0.15 eV without RPBE)"}, "reaction_energy_eV": {"rev-vdW-DF2": 1.69, "r²SCAN+rVV10": 1.84, "optB88-vdW": 1.72, "RPBE": 1.6, "range": "0.24 eV, 14% of their mean size (0.15 eV without RPBE)", "signs": "agree"}, "rates": {"about": "By transition-state theory, at kT/h over the highest in free energy of the top and the two sides, with no tunnelling, diffusion or count of equivalent paths. Where two fragments meet, a constant is per site, and is to be multiplied by both coverages. The adsorbate's atoms vibrate harmonically on a rigid slab, with imaginary modes and those under 50 cm⁻¹ raised to that, which understates the entropy of what is loosely bound.", "°C": [200, 300, 400], "forward": {"rev-vdW-DF2_zero_point_change_to_the_top_eV": -0.1, "rev-vdW-DF2_prefactor_over_the_top_at_300_°C_per_s": "3.4e+13", "log10_rate_constant_per_s": {"rev-vdW-DF2": [-5.1, -1.8, 0.5], "r²SCAN+rVV10": [-6.7, -3.1, -0.6], "optB88-vdW": [-5.3, -2.0, 0.4], "RPBE": [-3.8, -0.8, 1.4], "range": [2.9, 2.3, 2.0], "range_without_RPBE": [1.6, 1.3, 1.1]}}, "backward": {"rev-vdW-DF2_zero_point_change_to_the_top_eV": -0.02, "rev-vdW-DF2_prefactor_over_the_top_at_300_°C_per_s": "1.2e+13", "log10_rate_constant_per_s": {"rev-vdW-DF2": [11.6, 11.9, 12.1], "r²SCAN+rVV10": [11.5, 11.8, 12.1], "optB88-vdW": [11.7, 12.0, 12.2], "RPBE": [11.9, 12.1, 12.3], "range": [0.4, 0.3, 0.2], "range_without_RPBE": [0.2, 0.2, 0.1]}}}, "in_rev-vdW-DF2": {"apart": {"Ti(N(CH3)2)2(NH)Cl2*": "Ti to 1 N and 4 Ti; N to 1 Ti (×3); Cl to 1 Ti", "Ti(N(CH3)2)2(HCl)NCl*": "Ti to 1 N and 4 Ti; N to 1 Ti (×3); Cl to 1 Ti"}, "along_the_path": {"before": {"eV_against_the_top_on_the_structures_mesh": -1.84, "parting_N22–H23_Å": 1.02, "forming_Cl21–H23_Å": 2.99, "bonded": "Ti to 1 N and 4 Ti; N to 1 Ti (×3); Cl to 1 Ti"}, "top": {"eV_against_the_top_on_the_structures_mesh": 0.0, "parting_N22–H23_Å": 3.69, "forming_Cl21–H23_Å": 1.3, "bonded": "Ti to 1 N and 4 Ti; N to 1 Ti (×3); Cl to 1 Ti"}, "after": {"eV_against_the_top_on_the_structures_mesh": -0.14, "parting_N22–H23_Å": 3.99, "forming_Cl21–H23_Å": 1.33, "bonded": "Ti to 1 N and 4 Ti; N to 1 Ti (×3); Cl to 1 Ti"}}, "at_the_top": {"bonds_to_the_slab_Å": {"Ti1–N(s)": [2.01], "Ti1–Ti(s)": [2.78, 3.01, 3.02, 3.18], "N6–Ti(s)": [2.24], "N15–Ti(s)": [2.23], "Cl20–Ti(s)": [2.52], "N22–Ti(s)": [1.83]}, "own_bonds_Å": {"Ti1–N6": 2.2, "C2–N6": 1.47, "N6–C7": 1.47, "Ti1–N15": 2.18, "C11–N15": 1.47, "N15–C16": 1.47, "Ti1–Cl20": 2.57, "Ti1–Cl21": 2.83, "Ti1–N22": 1.78, "Cl21–H23": 1.3}, "bader_charge_e": -1.21, "bader_charges_e": {"Ti1": 1.84, "C2": 0.31, "N6": -1.14, "C7": 0.31, "C11": 0.31, "N15": -1.14, "C16": 0.3, "Cl20": -0.71, "Cl21": -0.28, "N22": -1.17}, "work_function_eV": {"clean": 3.18, "with_it": 3.49}, "d_band_centre_of_the_bonded_atoms_when_clean_eV": 0.79, "largest_move_of_a_slab_atom_Å": 0.38, "wavenumbers_cm-1": "190i 56 59 86 96 112 117 160 165 172 189 192 206 213 227 247 265 274 278 295 300 308 311 324 341 348 409 418 499 500 634 749 909 916 1014 1015 1061 1063 1094 1098 1103 1108 1190 1194 1364 1366 1390 1391 1408 1414 1425 1430 1434 1438 1447 1449 2773 2776 2779 2814 2815 2835 2844 2884 2884 3048 3049 3053 3054", "structure_Å": "Ti1 0.00 0.00 2.09; C2 -2.99 0.51 2.79; H3 -3.94 1.03 2.50; H4 -2.99 0.52 3.90; H5 -3.01 -0.53 2.46; N6 -1.83 1.21 2.24; C7 -1.87 2.57 2.81; H8 -2.83 3.06 2.57; H9 -1.80 2.54 3.92; H10 -1.04 3.18 2.44; C11 1.85 -2.39 2.79; H12 2.75 -2.99 2.50; H13 0.94 -2.90 2.45; H14 1.84 -2.37 3.90; N15 1.92 -1.03 2.23; C16 3.13 -0.43 2.81; H17 4.02 -1.05 2.57; H18 3.28 0.59 2.43; H19 3.07 -0.38 3.91; Cl20 1.30 2.19 2.47; Cl21 0.01 -0.04 4.91; N22 -0.92 -1.52 2.03; H23 -1.09 0.64 5.01; Ti(s) -1.80 1.25 0.01; Ti(s) 1.21 2.03 -0.04; Ti(s) -1.07 -1.76 0.22; Ti(s) 1.93 -0.99 0.01; N(s) 0.07 0.13 0.08"}}, "run_times": ["a search for a fragment's poses with the learned potential PET-MAD (143 atoms): 1,881 s on 16 vCPUs (Intel Xeon).", "a search for a step's saddles with the learned potential PET-MAD (143 atoms): 3,451 s on 16 vCPUs (AMD EPYC).", "rev-vdW-DF2 search for a saddle and its ends in our DFT code, with the learned potential PET-MAD choosing the steps (143 atoms): 812 s on 16 vCPUs (AMD EPYC).", "rev-vdW-DF2 relaxation of a slab in our DFT code (120 atoms): 53 s on 16 vCPUs (AMD EPYC).", "rev-vdW-DF2 single point on a slab in our DFT code, with a search for lower electronic states, 3 runs (120 to 143 atoms): 85 to 949 s each on 16 vCPUs (AMD EPYC, Intel Xeon).", "r²SCAN+rVV10 single point on a slab in our DFT code, with a search for lower electronic states, 2 runs (120 to 143 atoms): 297 to 749 s each on 16 vCPUs (Intel Xeon).", "optB88-vdW single point on a slab in our DFT code, with a search for lower electronic states, 2 runs (120 to 143 atoms): 63 to 67 s each on 16 vCPUs (AMD EPYC).", "RPBE single point on a slab in our DFT code, with a search for lower electronic states, 2 runs (120 to 143 atoms): 45 to 48 s each on 16 vCPUs (Intel Xeon).", "searches for saddles and their ends with a learned potential, and not DFT (143 atoms): 49 s on one shared H100.", "rev-vdW-DF2 force constants of an adsorbate by finite differences in our DFT code, 4 runs (143 atoms): 868 to 1,531 s each on 16 vCPUs (AMD EPYC, Intel Xeon)."]}